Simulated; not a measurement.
{"title": "Al in place of Ge, by its depth in H-covered Ge(110)", "sort": "surface segregation", "process": "epitaxy on Ge from the vapour, or its doping, pretreatment or contamination", "equation": "Al (deep) + Ge (shallow) → Al (shallow) + Ge (deep)", "surface": "H-covered Ge(110): unreconstructed. Each dangling bond bears H.", "series": [{"series": "surface segregation, as the dopant changes (crystal: Ge; face: (110); cover: H)", "what_changes": "the dopant", "here": "Al"}, {"series": "surface segregation, as the crystal changes (dopant: Al; face: (110); cover: H)", "what_changes": "the crystal", "here": "Ge"}, {"series": "surface segregation, as the face changes (dopant: Al; crystal: Ge; cover: H)", "what_changes": "the face", "here": "(110)"}, {"series": "surface segregation, as the cover changes (dopant: Al; crystal: Ge; face: (110))", "what_changes": "the cover", "here": "H"}], "method": {"slab": "The slab has 9 atomic layers, and was built at the bulk's r²SCAN+rVV10 lattice constants. Its lowest layer is held, as is the underside's ending of H. The top's reconstruction and cover were chosen, and weren't tested against others. The dopant was relaxed from the lattice's sites. No other form, such as an interstitial, was searched for. For this record DFT relaxed all but the 24 held atoms of the slab's 132 (AlGe₁₀₇H₂₄), in a periodic cell of 12.00 by 11.31 Å at 90° (1.36 nm²) that is 32.5 Å high.", "dft": "Plane-wave PAW DFT in our DFT code, with a cutoff of 510 eV (around which the plane waves fade out), a 2×2 mesh of k-points shifted from Γ by 0.5 and 0.5 of a step, Gaussian smearing of 0.02 eV and a dipole correction. Each gas is one molecule in a box, at the same cutoff. Structures were converged on r²SCAN+rVV10's own forces, to 0.03 eV/Å unless a doubt says otherwise, by our optimiser, in which a learned potential only chooses the next point. Each energy is then a single point with a search for lower electronic states, magnetic ones included. The values in HSE06-D3(BJ), rev-vdW-DF2, RPBE and ωB97M-V are such single points on r²SCAN+rVV10's structures, and not those methods' own minima or saddles. RPBE has no dispersion term, so can put a state that dispersion binds, as it does a large adsorbed molecule, far too high.", "search": "Each slab was relaxed by DFT from the built lattice, with no search for rebuilt forms, so a lower form may exist."}, "known_errors": ["This sort of step missed our check against measurements. Against 6 measured segregation enthalpies on Si(001) and Ge(001), r²SCAN+rVV10 was off by 0.29 eV on average (53% of their mean size), and too low in 4. On the same structures the error was 0.30 eV (53%) in HSE06-D3(BJ), 0.26 eV (47%) in rev-vdW-DF2, 0.28 eV (51%) in RPBE. Of 9 differences over 0.3 eV between those cases, r²SCAN+rVV10 had the right sign in 8, and was off by 0.39 eV (72%) on average. The references are all one laboratory's, from growth that may not have reached equilibrium, and no compound was checked.", "On our structures, mostly of non-metals, VASP's single points repeated 133 of r²SCAN+rVV10's barriers to 0.008 eV on average (1% of their mean size), and 159 reaction energies to 0.012 eV (1%). A finer k-mesh moved such values by under 0.01 eV on average (under 1%), and by 0.17 eV at most.", "Segregation energies can depend more on the k-mesh than that average, where the dopant gives a carrier. A dopant can also give its carrier to the surface's own states, and its energy then needn't have levelled off by the deep reference's layer.", "Energies are electronic ones, extrapolated to no smearing, with no zero-point, thermal or entropy terms and no spin–orbit coupling. They hold for this slab and coverage, and the slab's size wasn't varied for this case."], "values": [{"quantity": "segregation energy to the top atomic layer", "definition": "The neutral slab's energy with the Al atom there, less that with it in the sixth atomic layer, so it's negative where the shallower site is favoured. There is one Al atom to 136 Å² of the face, so neither state is the dilute bulk's. In a covered site the Al atom starts bonded to that site's H.", "eV": {"r²SCAN+rVV10": 0.16, "HSE06-D3(BJ)": 0.2, "rev-vdW-DF2": 0.08, "RPBE": 0.12}, "agreement": "The slab's 3 methods with dispersion agree on the sign, and span 0.12 eV, or 75% of r²SCAN+rVV10's value. RPBE, without dispersion, has the same sign as r²SCAN+rVV10."}, {"quantity": "segregation energy to the second atomic layer", "definition": "As for the value before, at this site.", "eV": {"r²SCAN+rVV10": 0.06, "HSE06-D3(BJ)": 0.07, "rev-vdW-DF2": 0.06, "RPBE": 0.06}, "agreement": "The slab's 3 methods with dispersion agree on the sign, and span 0.01 eV. RPBE, without dispersion, has the same sign as r²SCAN+rVV10."}, {"quantity": "segregation energy to the third atomic layer", "definition": "As for the value before, at this site.", "eV": {"r²SCAN+rVV10": 0.03, "HSE06-D3(BJ)": 0.03, "rev-vdW-DF2": 0.03, "RPBE": 0.03}, "agreement": "The slab's 3 methods with dispersion agree on the sign, and span 0.00 eV."}, {"quantity": "segregation energy to the fourth atomic layer", "definition": "As for the value before, at this site.", "eV": {"r²SCAN+rVV10": 0.0, "HSE06-D3(BJ)": 0.0, "rev-vdW-DF2": 0.0, "RPBE": 0.0}, "agreement": "The slab's 3 methods with dispersion span 0.00 eV."}, {"quantity": "segregation energy to the top atomic layer, with that site's H gone to the gas as ½ H₂", "definition": "The energy of the slab with a bare Al atom in its top layer and of half a H₂ molecule, less that of the wholly covered slab with the Al atom in the sixth atomic layer.", "eV": {"r²SCAN+rVV10": 0.2, "HSE06-D3(BJ)": 0.03, "rev-vdW-DF2": 0.27, "RPBE": 0.25}, "agreement": "The slab's 3 methods with dispersion agree on the sign, and span 0.24 eV, or 120% of r²SCAN+rVV10's value. RPBE, without dispersion, has the same sign as r²SCAN+rVV10."}], "notes": ["In HSE06-D3(BJ) the total moment of 5 of the states doesn't fit the number of electrons, since levels are partly filled over the k-points. A state with a gap may lie lower in that method."], "states": {"about": "All of these are r²SCAN+rVV10's, unless a key names another method. An atom's number is its place in the cell, and a bonded neighbour is any atom within about 1.3 times the sum of the covalent radii, which at a saddle can be a mere contact. Bader's charges are left out where their basins were doubtful, and on a slab with covalent bonds between like atoms, where their signs can mislead. Löwdin's are on another scale, and are too positive by the electrons that their orbitals miss, as their mean shows. A slab's gap and edges are those of the whole thin slab at its k-points, surface states and underside included, so they aren't the material's own. Those points omit Γ, so they can overstate even the slab's gap, and serve only to compare states. Where a molecule has no bound empty level, its LUMO is a state of its box. The dipole is the whole cell's, and is positive where its positive end is on top.", "each": [{"state": "Al in the top atomic layer", "formula": "AlGe₁₀₇H₂₄", "forms_relaxed_by_dft": 1, "bonded_neighbours_Å": {"Al8": "H131 1.60, Ge5 2.47, Ge4 2.48, Ge20 2.51"}, "loewdin_charges_e": {"Al8": 0.26, "mean of all atoms": 0.03}, "gap_eV": {"r²SCAN+rVV10": 0.0, "HSE06-D3(BJ)": 0.0}, "dipole_e_Å": -0.44, "positions_Å": "Ge4 2.02 4.24 23.29; Ge5 5.99 4.23 23.30; Al8 4.01 5.69 23.51; Ge20 4.00 7.00 21.36; H131 4.00 6.68 24.76"}, {"state": "Al in the second atomic layer", "formula": "AlGe₁₀₇H₂₄", "forms_relaxed_by_dft": 1, "bonded_neighbours_Å": {"Al20": "Ge22 2.45, Ge8 2.46, Ge23 2.46, Ge32 2.47"}, "loewdin_charges_e": {"Al20": 0.15, "mean of all atoms": 0.03}, "gap_eV": {"r²SCAN+rVV10": 0.0, "HSE06-D3(BJ)": 0.0}, "dipole_e_Å": -0.27, "positions_Å": "Ge8 4.00 5.58 23.33; Al20 3.99 7.05 21.35; Ge22 2.02 8.49 21.26; Ge23 5.99 8.49 21.26; Ge32 4.01 5.68 19.30"}, {"state": "Al in the third atomic layer", "formula": "AlGe₁₀₇H₂₄", "forms_relaxed_by_dft": 1, "bonded_neighbours_Å": {"Al32": "Ge29 2.44, Ge20 2.45, Ge44 2.45, Ge28 2.46"}, "loewdin_charges_e": {"Al32": 0.14, "mean of all atoms": 0.03}, "gap_eV": {"r²SCAN+rVV10": 0.0, "HSE06-D3(BJ)": 0.0}, "dipole_e_Å": -0.16, "positions_Å": "Ge20 4.00 7.07 21.27; Ge28 2.00 4.24 19.24; Ge29 5.98 4.24 19.24; Al32 4.01 5.67 19.27; Ge44 3.99 7.06 17.25"}, {"state": "Al in the fourth atomic layer", "formula": "AlGe₁₀₇H₂₄", "forms_relaxed_by_dft": 1, "bonded_neighbours_Å": {"Al44": "Ge46 2.44, Ge32 2.44, Ge56 2.45, Ge47 2.46"}, "loewdin_charges_e": {"Al44": 0.14, "mean of all atoms": 0.03}, "gap_eV": {"r²SCAN+rVV10": 0.0, "HSE06-D3(BJ)": 0.0}, "dipole_e_Å": -0.08, "positions_Å": "Ge32 4.01 5.67 19.25; Al44 4.00 7.07 17.25; Ge46 2.02 8.49 17.24; Ge47 6.00 8.49 17.24; Ge56 4.01 5.67 15.24"}, {"state": "Al in the sixth atomic layer", "formula": "AlGe₁₀₇H₂₄", "forms_relaxed_by_dft": 1, "bonded_neighbours_Å": {"Al68": "Ge80 2.44, Ge70 2.44, Ge56 2.44, Ge71 2.46"}, "loewdin_charges_e": {"Al68": 0.14, "mean of all atoms": 0.03}, "gap_eV": {"r²SCAN+rVV10": 0.0, "HSE06-D3(BJ)": 0.0}, "dipole_e_Å": 0.09, "positions_Å": "Ge56 4.01 5.67 15.25; Al68 4.00 7.07 13.24; Ge70 2.02 8.50 13.24; Ge71 6.00 8.50 13.24; Ge80 4.01 5.67 11.24"}, {"state": "Al in the top atomic layer, without that site's H", "formula": "AlGe₁₀₇H₂₃", "forms_relaxed_by_dft": 1, "bonded_neighbours_Å": {"Al8": "Ge5 2.41, Ge4 2.41, Ge20 2.45"}, "loewdin_charges_e": {"Al8": 0.37, "mean of all atoms": 0.03}, "gap_eV": {"r²SCAN+rVV10": 1.22, "HSE06-D3(BJ)": 1.56}, "band_edges_from_the_vacuum_eV": {"r²SCAN+rVV10": {"highest_filled": -4.58, "lowest_empty": -3.36}, "HSE06-D3(BJ)": {"highest_filled": -4.72, "lowest_empty": -3.16}}, "dipole_e_Å": 0.05, "positions_Å": "Ge4 1.91 4.20 23.29; Ge5 6.09 4.20 23.29; Al8 4.00 5.37 23.00; Ge20 4.00 7.10 21.26"}, {"state": "H₂ in the gas", "formula": "H₂", "bonded_neighbours_Å": {"H1": "H2 0.74"}, "loewdin_charges_e": {"H1": 0.04, "mean of all atoms": 0.04}, "homo_lumo_gap_eV": {"r²SCAN+rVV10": 10.91, "HSE06-D3(BJ)": 11.48}}]}, "run_times": ["r²SCAN+rVV10 relaxation in our DFT code, with the learned potential PET-MAD choosing the steps, 5 runs (132 atoms): 279 to 886 s each on 32 vCPUs (AMD EPYC, Intel Xeon).", "r²SCAN+rVV10 single point in our DFT code, with a search for lower electronic states, 5 runs (132 atoms): 166 to 438 s each on 32 vCPUs (AMD EPYC, Intel Xeon).", "r²SCAN+rVV10 relaxation in our DFT code, with the learned potential PET-MAD choosing the steps (131 atoms): 537 s on 16 vCPUs (Intel Xeon).", "r²SCAN+rVV10 single point in our DFT code, with a search for lower electronic states (131 atoms): 347 s on 16 vCPUs (AMD EPYC).", "r²SCAN+rVV10 relaxation of a molecule in our DFT code, with the learned potential PET-MAD choosing the steps (2 atoms): 15 s on 8 vCPUs (AMD EPYC).", "r²SCAN+rVV10 single point of a molecule in our DFT code, with a search for lower electronic states (2 atoms): 18 s on 8 vCPUs (AMD EPYC).", "rev-vdW-DF2 single point in our DFT code, with a search for lower electronic states, 5 runs (132 atoms): 120 to 179 s each on 32 vCPUs (AMD EPYC, Intel Xeon).", "RPBE single point in our DFT code, with a search for lower electronic states, 5 runs (132 atoms): 130 to 414 s each on 32 vCPUs (AMD EPYC, Intel Xeon).", "HSE06-D3(BJ) single point in our DFT code, with a search for lower electronic states, 6 runs (131 to 132 atoms): 36 to 45 s each on one H100.", "rev-vdW-DF2 single point in our DFT code, with a search for lower electronic states (131 atoms): 592 s on 16 vCPUs (Intel Xeon).", "RPBE single point in our DFT code, with a search for lower electronic states (131 atoms): 236 s on 16 vCPUs (AMD EPYC).", "ωB97M-V single point in our DFT code, with a search for lower electronic states (131 atoms): 130 s on one H100.", "rev-vdW-DF2 single point of a molecule in our DFT code, with a search for lower electronic states (2 atoms): 9 s on 8 vCPUs (AMD EPYC).", "RPBE single point of a molecule in our DFT code, with a search for lower electronic states (2 atoms): 6 s on 8 vCPUs (AMD EPYC).", "HSE06-D3(BJ) single point of a molecule in our DFT code, with a search for lower electronic states (2 atoms): 9 s on 8 vCPUs (AMD EPYC).", "ωB97M-V single point of a molecule in our DFT code, with a search for lower electronic states (2 atoms): 22 s on 8 vCPUs (AMD EPYC)."]}